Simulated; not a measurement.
{"formula": "Pr4V5Si4O22", "space_group": "P-1", "property": "relaxed structure and formation energy", "method": {"name": "r²SCAN+U (U = 1 eV on V)", "program": "our DFT code", "known_error": "On oxides and halides with a U in our tests, it missed measured formation enthalpies by 0.03 eV per atom and volumes by 1% on average. Its competing phases and elements may have used any of our builds. Put on one zero, their energies agreed within 0.13 meV per atom in nine of ten, but about one magnetic run in fifty ended in another state."}, "notes": ["A learned potential took the relaxation's first steps, and DFT finished it. No distortion of lower symmetry was looked for, except any that an order of spins or orbitals brings, so the crystal may be unstable against one.", "The hull is built from a list of measured and predicted phases of these elements, in the same method. Most of those were relaxed by a learned potential and then loosely by DFT, which in a few left the potential's cell as it was.", "The energies of the metals with a U, and of O₂, F₂ and Cl₂, each have a shift that is fitted to measured formation enthalpies.", "A label such as Pr1 counts that element's sites, in the structure's order.", "The formation energy is relative to double hcp Pr, V's fitted energy, diamond Si and O₂'s fitted energy.", "Pr is calculated as trivalent, with its 4f electrons held in the core, so their moment and levels are left out. Its PAW file is pslibrary's, regenerated with an added f projector that was set by agreement with VASP.", "Holding 4f in the core leaves false steps in formation energy from one lanthanide to the next. In our tests against measurement, and relative to La₂O₃, the sesquioxides in plain r²SCAN are bound too weakly by 0.4 eV for each Pr, 0.25 for Nd and 0.1 for Sm, and too strongly by up to 0.1 for Tb to Er and 0.2 for Tm. Gd's and Lu's, with 4f in the valence, are 0.15 and 0.2 too weak on that scale. The steps are smaller in alloys. The energy above the hull mostly cancels these steps. A frozen 4f shell overstates the lanthanides' contraction. In our r²SCAN tests against measured cells, insulators' volumes were typically 2% too large with Pr or Nd and 1 to 2% too small with Dy to Tm, against 0.5% too large with Y, La or Lu. Pr's filled 4f level can really lie above the anions' bands, and narrow the gap greatly. Pr₂O₃'s measured optical gap is 3.9 eV (quoted by Boust et al., arXiv:2110.00400), while in our test HSE06 gave 5.3 with Pr's 4f shell frozen.", "In our tests on oxides, the gap in r²SCAN with a U missed measured ones by 0.5 eV on average, and was about as often too wide as too narrow.", "r²SCAN+U can choose the wrong magnetic order, or give one to a crystal that really has none.", "With a U, an order of the d orbitals can distort a crystal far more than it really does."], "caution": "Some of these results are doubtful; see the notes after them.", "structure": {"cell": {"a": 5.627, "b": 7.264, "c": 11.09, "alpha": 80.19, "beta": 89.73, "gamma": 67.57}, "sites": [["Pr", "2i", 0.1349, 0.713, 0.2573], ["Pr", "2i", 0.4182, 0.1446, 0.2516], ["V", "1a", 0, 0, 0], ["V", "1b", 0, 0, 0.5], ["V", "1c", 0, 0.5, 0], ["V", "1d", 0.5, 0, 0], ["V", "1e", 0.5, 0.5, 0], ["Si", "2i", 0.202, 0.5921, 0.73], ["Si", "2i", 0.3646, 0.2761, 0.5432], ["O", "2i", 0.0132, 0.4498, 0.1835], ["O", "2i", 0.0688, 0.8216, 0.6598], ["O", "2i", 0.1504, 0.6996, 0.0144], ["O", "2i", 0.2083, 0.1264, 0.5827], ["O", "2i", 0.238, 0.044, 0.8692], ["O", "2i", 0.2534, 0.4345, 0.637], ["O", "2i", 0.2725, 0.9567, 0.1287], ["O", "2i", 0.3206, 0.3772, 0.4023], ["O", "2i", 0.3327, 0.8492, 0.4092], ["O", "2i", 0.3605, 0.2871, 0.021], ["O", "2i", 0.4641, 0.5487, 0.8088]], "relaxed_in": "r²SCAN+U (U = 1 eV on V)", "before_relaxation": {"source": "a calculated one from the Materials Project", "space_group": "C2/m", "cell": {"a": 13.574, "b": 5.711, "c": 11.184, "beta": 100.46}, "sites": [["Pr", "4i", 0.1437, 0, 0.2564], ["Pr", "4i", 0.4267, 0, 0.2511], ["V", "2a", 0, 0, 0], ["V", "2b", 0, 0.5, 0], ["V", "2c", 0, 0, 0.5], ["V", "4e", 0.25, 0.25, 0], ["Si", "4i", 0.2034, 0, 0.7292], ["Si", "4i", 0.3615, 0, 0.5424], ["O", "4i", 0.088, 0, 0.6627], ["O", "4i", 0.1501, 0, 0.0172], ["O", "4i", 0.2786, 0, 0.6318], ["O", "4i", 0.3129, 0, 0.4004], ["O", "4i", 0.3573, 0, 0.0238], ["O", "8j", 0.0227, 0.2589, 0.1306], ["O", "8j", 0.0702, 0.2643, 0.4124], ["O", "8j", 0.2266, 0.2381, 0.8115]]}}, "values": {"formation_energy_eV_per_atom": -3.157, "energy_above_hull_meV_per_atom": 0, "band_gap_eV": 0.37, "gap_is_direct": false, "least_direct_gap_eV": 0.4, "density_g_per_cm3": 5.17, "volume_Å3_per_atom": 11.77, "magnetic_order_without_4f_moments": "ferromagnetic", "kind_of_order_is_decided_in_this_method": false, "net_moment_without_4f_moments_μB_per_formula_unit": 9.0, "dimensions_of_bonding": 3, "is_polar": false, "nearest_neighbours_Å": {"Si–O": 1.59, "V–O": 1.95, "Pr–O": 2.42}, "neighbours": {"Pr1": "9 O at 2.42 to 2.94 Å [2 more O at 3.34 to 3.42 Å]", "Pr2": "10 O at 2.43 to 3.16 Å and 1 V at 3.12 Å", "V1, V3 and V5": "6 O at 1.97 to 2.09 Å [VO₆ octahedron, angles 85 to 95°]", "V2": "6 O (2 at 1.95, 2 at 2.04 and 2 at 2.12 Å) [VO₆ octahedron, angles 79 to 101°]", "V4": "6 O (2 at 1.97 and 4 at 1.98 Å) [VO₆ octahedron, angles 86 to 94°]", "Si1 and Si2": "4 O at 1.59 to 1.65 Å [SiO₄ tetrahedron, angles 100 to 115°]", "O1, O4, O9 and O11": "1 Si at 1.61 to 1.65 Å, 1 V at 2.00 to 2.12 Å (Si–O–V 124 to 139°) and 2 Pr at 2.50 to 2.72 Å", "O2": "1 Si at 1.60 Å, 1 V at 1.95 Å (Si–O–V 145°) and 2 Pr at 2.84 and 3.16 Å", "O3 and O10": "3 V at 1.97 to 2.01 Å and 1 Pr at 2.56 to 2.71 Å", "O5 and O7": "2 V at 1.97 to 2.04 Å (89 to 90° apart) and 2 Pr at 2.42 to 2.45 Å", "O6": "2 Si at 1.61 and 1.63 Å (168° apart) and 1 Pr at 2.94 Å", "O8": "1 Si at 1.59 Å and 2 Pr at 2.49 and 2.52 Å"}, "shortest_distances_of_other_pairs_Å": {"V–V": 2.81, "Si–Si": 3.22, "V–Si": 3.25, "Pr–Si": 3.29, "Pr–Pr": 3.83}, "lowest_mixture_of_other_formulas": [{"formula": "Pr2Si2O7", "space_group": "P2_1/c", "share_of_atoms": 0.55, "formation_energy_eV_per_atom": -3.517, "structure_is_from": "the Materials Project"}, {"formula": "V2O3", "space_group": "C2/c", "share_of_atoms": 0.25, "formation_energy_eV_per_atom": -2.517, "structure_is_from": "the Materials Project"}, {"formula": "V2SiO5", "space_group": "Fddd", "share_of_atoms": 0.114, "formation_energy_eV_per_atom": -2.754, "structure_is_from": "Alexandria"}, {"formula": "PrVO4", "space_group": "I4_1/amd", "share_of_atoms": 0.086, "formation_energy_eV_per_atom": -3.162, "structure_is_from": "the Materials Project"}], "energy_above_that_mixture_meV_per_atom": -8}, "notes_on_the_results": {"notes": ["The crystal's relaxation began in space group C2/m with 35 atoms in the primitive cell, and didn't keep that symmetry.", "Through its 9 O, Pr1 shares faces with 1 Pr and 1 V, edges with 2 Pr, 3 V and 2 Si, and corners with 2 V and 3 Si. Through its 10 O, Pr2 shares faces with 1 Pr and 1 V, edges with 2 Pr, 4 V and 3 Si, and corners with 2 Pr, 2 V and 1 Si. Through their 6 O, V1 and V4 each share faces with 2 Pr, edges with 2 V, and corners with 4 Pr and 4 V (V–O–V 132 to 134°). Through its 6 O, V2 shares edges with 6 Pr, and corners with 6 Si. Through their 6 O, V3 and V5 each share edges with 4 Pr and 2 V, and corners with 4 V (V–O–V 132 to 134°) and 2 Si. Through its 4 O, Si1 shares edges with 3 Pr, and corners with 1 Pr, 3 V and 1 Si (Si–O–Si 168°). Through its 4 O, Si2 shares edges with 2 Pr, and corners with 3 Pr, 2 V and 1 Si (Si–O–Si 168°).", "No other structure of this formula was found to lie lower.", "The magnetic order is undecided, since the lowest states are too close to rank with confidence.", "Occupations of the d shells' natural orbitals, out of 1 for each spin, with U = 1 eV on V: V1, majority 0.98, 0.78, 0.28, 0.26, 0.22 and minority 0.24, 0.22, 0.11, 0.09, 0.08; V4, majority 0.98, 0.45, 0.32 × 2, 0.26 and minority 0.28, 0.25, 0.13, 0.12, 0.09; V2, majority 0.99 × 2, 0.26, 0.19, 0.13 and minority 0.22, 0.18, 0.09, 0.06 × 2; V3, majority 0.96, 0.89, 0.29, 0.24, 0.18 and minority 0.24, 0.21, 0.10, 0.08 × 2. Other sites are left out.", "The electrons with a U may settle in several states, and this is the lowest that a search found in this cell. The orbitals with a U have less symmetry than the starting structure, and the atoms were free to follow.", "The band gap is indirect, from a point near k = (0.37, 0.71, 0.29) to the zone-boundary point k = (0.5, 0.5, 0.5). Both edges of the gap belong to the majority spin. The least direct gap within one spin lies at the zone-boundary point k = (0.5, 0.5, 0.5). Here k is in the reciprocal axes of the conventional cell."]}, "run_times": {"relaxation_and_ground_state": ["The learned potential PET-OMat, first guess at the structure, which DFT may not use (35 atoms): 17 s on 4 vCPUs (AMD EPYC).", "Our DFT code, r²SCAN+U single point, 56 runs: from 16 s (35 atoms, 24 k-points, spin-polarised) to 7.5 min (70 atoms, 64 k-points, spin-polarised) on 16 vCPUs (AMD EPYC), summing to 94 min.", "Our DFT code, r²SCAN+U search for the lowest filling of the orbitals, 3 runs (35 atoms, spin-polarised, light settings): from 52 s (6 k-points) to 12 min (9 k-points) on 4 vCPUs (AMD EPYC), summing to 18 min.", "Our DFT code, r²SCAN+U relaxation, 5 runs (spin-polarised): from 51 s (35 atoms, 48 k-points, 4 steps) to 24 min (70 atoms, 24 k-points, 17 steps) on 16 vCPUs (AMD EPYC), summing to 44 min.", "Our DFT code, r²SCAN+U single point with band energies, 3 runs (35 atoms, 128 k-points, spin-polarised): from 64 s (bands at 15 k-points) to 3.5 min (bands at 61 k-points) on 16 vCPUs (AMD EPYC), summing to 6.6 min.", "Together these used 40 vCPU-hours."]}}